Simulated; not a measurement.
{"formula": "Sr2ZnGa", "space_group": "Fm-3m", "property": "optical response and colour of a metal", "method": {"name": "r²SCAN", "program": "dft", "known_error": "In our tests on 21 metals, its reflectance near 633 nm missed the measured one by 4 percentage points in the median, but by 19 to 28 in copper, TiN and AuAl₂, and in an earlier test by 38 in VN."}, "notes": ["The spectrum is that of independent particles, without local fields or spin–orbit coupling. The free electrons' damping isn't calculated, but taken as 0.1 eV. The transitions between bands are smeared by 0.1 eV, and their lifetimes, which would smooth peaks and dips, are left out.", "A reflectance is a flat surface's at normal incidence, and the colour is that of its mirror reflection in daylight. They and ε are means over polarisations. The film is free-standing and has that mean ε, and the sunlight is AM1.5G. The sphere is far smaller than the wavelength, and a value for a range is a mean over photon energy. The dip is the lowest clear local minimum from 390 to 750 nm, and its place is only rough.", "The lowest plasmon is taken as the first energy at which ε₁ rises through zero with an ε₂ under 2, or under 5 if that zero is sharp. The strongest peak of energy loss can lie far higher."], "structure": {"cell": {"a": 7.762}, "sites": [["Sr", "8c", 0.25, 0.25, 0.25], ["Zn", "4a", 0, 0, 0], ["Ga", "4b", 0.5, 0.5, 0.5]], "relaxed_in": "r²SCAN", "starting_structure": "a calculated one from the Materials Project"}, "values": {"unscreened_plasma_energy_of_free_electrons_eV": 4.71, "lowest_plasmon_eV": 7.7, "interband_onset_eV": null, "reflectance_percent": {"450 nm": 68, "550 nm": 61, "633 nm": 58, "650 nm": 58}, "permittivity_at_633_nm": {"ε1": -5.7, "ε2": 14}, "dip_in_reflectance": {"wavelength_nm": 620, "reflectance_percent": 58}, "interband_ε2": {"0.5 eV": 29, "0.75 eV": 29, "1 eV": 18, "1.25 eV": 18, "1.5 eV": 16, "2 eV": 14, "3 eV": 3.9, "5 eV": 5.0}, "plasmonic_quality_−ε1/ε2_at_633_nm": 0.4, "colour_CIELAB": {"L*": 82, "a*": 0, "b*": -6, "C*": 6}, "sunlight_absorbed_by_an_opaque_piece_percent": 35, "daylight_through_a_10_nm_film_percent": 31, "absorption_of_a_small_sphere_in_water_um2_per_um3": {"400 to 700 nm": 28, "700 to 1350 nm": 7.2}, "mean_interband_ε2_from_800_to_2500_nm": 23}, "ground_state": {"method": "r²SCAN", "program": "dft", "energy_above_hull_meV_per_atom": 63, "magnetic_order": "none"}, "notes_on_the_results": {"notes": ["The mean ε₁ first rises through zero at 4.44 eV, but with an ε₂ of 3.0 that is too damped to count as a plasmon. With such a loss a zero counts only if its width is under a fifth of its energy, and this one's width is 1.03 eV. The lowest zero that is sharp, or has little loss, is the plasmon at 7.70 eV.", "Up to 8 eV, the mean ε₂ of the transitions between bands has a local peak of 5.5 at 5.2 eV. It is already over 1 at 0.3 eV, the lowest energy that is looked at, so no onset is given. A clear window, in which it stays under 1 just above the plasmon, is looked for only where the plasmon lies under 5 eV.", "Between 0.5 and 5 eV, a small sphere of it in water absorbs with its most prominent peak at 3.52 eV, where its cross-section for each volume is 107 μm² per μm³ and ε is −2.7 + 3.3i. The sphere's plasmon needs ε₁ near −3.5 and a small ε₂.", "The remaining notes are on the crystal's structure and ground state.", "Another structure of this formula, one from Alexandria in space group P2_1/m, lies 46 meV per atom below the crystal."]}, "run_times": {"this_property": ["r²SCAN single point with independent-particle optics (4 atoms, 8×8×8 k-mesh, 66 bands, k·p interpolation between the k-points): 28 s on 4 vCPUs (Intel Xeon)."]}}